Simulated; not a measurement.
{"formula": "SrCoF6", "space_group": "C2/m", "property": "a calculation that gave no result", "of": {"calculation": "magnetocrystalline anisotropy", "settings": {"functional": "r2SCAN", "self-consistent": false}}, "method": {"name": "magnetocrystalline anisotropy, for the crystal as relaxed in r²SCAN+U (U = 2.3 eV on Co)", "program": "dft"}, "notes": ["The remaining notes are on the crystal's structure and ground state.", "In our tests on five chlorides and bromides, the gap in r²SCAN with a U was up to 1.5 eV too narrow. We have tested no fluoride, whose gap may be several eV too narrow.", "r²SCAN+U can choose the wrong magnetic order, or give one to a crystal that really has none.", "With a U, an order of the d orbitals can distort a crystal far more than it really does."], "structure": {"cell": {"a": 6.077, "b": 7.145, "c": 4.614, "beta": 104.02}, "sites": [["Sr", "2a", 0, 0, 0], ["Co", "2d", 0, 0.5, 0.5], ["F", "4i", 0.2224, 0, 0.5705], ["F", "8j", 0.1037, 0.3272, 0.7767]], "relaxed_in": "r²SCAN+U (U = 2.3 eV on Co)", "starting_structure": "a calculated one, made by putting other elements into a structure from the Materials Project or the Crystallography Open Database and relaxing it with the learned potential PET-OMat"}, "ground_state": {"method": "r²SCAN+U", "program": "dft", "energy_above_hull_meV_per_atom": 0, "magnetic_order": "antiferromagnetic"}, "notes_on_the_results": {"notes": ["The anisotropy is not settled, since second variation couldn't be solved, and self-consistent runs alone aren't made for an order of so low a symmetry. The finest k-mesh has 90 points, with a smearing of 0.05 eV.", "The remaining notes are on the crystal's structure and ground state.", "The crystal's structure is within 0.1 Å of space group R-3m.", "The crystal's relaxation began in space group R-3m with 8 atoms in the primitive cell, and didn't keep that symmetry."]}, "run_times": {"this_calculation": ["r²SCAN single point with force-theorem magnetic anisotropy, stopped by an error (16 atoms, 60 k-points, spin-polarised): 39 s on 16 vCPUs (AMD EPYC).", "r²SCAN single point, 2 runs (16 atoms, spin-polarised): 27 s (60 k-points) and 35 s (90 k-points) on 16 vCPUs (AMD EPYC).", "pymatgen, Ewald sums of magnetic dipoles: 2 s on 4 vCPUs (Intel Xeon).", "Together these used 27 vCPU-minutes."]}}